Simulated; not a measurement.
{"formula": "ZnS", "space_group": "F-43m", "property": "quasiparticle band gap", "method": {"name": "G₀W₀ from r²SCAN, without phonons or spin–orbit coupling, but for the values that name the coupling", "program": "dft", "known_error": "In our tests on 44 semiconductors without heavy atoms, none an oxide, G₀W₀ from r²SCAN missed the measured band gap by 0.15 eV on average, and was more often too wide."}, "notes": ["For the gap with spin–orbit coupling, each band edge is moved as the coupling moves it in r²SCAN.", "Excitons absorb light below this gap: by some tens of meV in a covalent semiconductor, by up to several tenths of an eV in an oxide, and by 1 to 4 eV where molecular ions or separate groups, such as NO₂⁻ or VO₄³⁻, hold them.", "The DFT code gives the quasiparticle levels, and our own scripts extrapolate them in plane waves and k-points and interpolate them onto a denser mesh of k-points."], "values": {"band_gap_eV": 3.74, "gap_type": "direct", "valence_top_at": "Γ", "conduction_bottom_at": "Γ", "least_direct_gap_eV": 3.74, "numerical_error_eV": 0.07, "quasiparticle_weight_at_valence_top": 0.78, "quasiparticle_weight_at_conduction_bottom": 0.81, "gap_between_the_same_states_in_r²SCAN_eV": 2.7, "gap_between_the_same_states_with_bare_exchange_eV": 10.2, "band_gap_with_spin_orbit_eV": 3.72, "least_direct_gap_with_spin_orbit_eV": 3.72}, "measured": ["The measured band gap is 3.85 eV, at 19 K, taken here to be of the form with space group F-43m (quoted by Cardona et al., arXiv:0911.5022, 2009).", "A measured gap includes the effects of vibrations and of spin–orbit coupling, which usually narrow it, and an optical one is lower again by the exciton's binding. Where the gap is indirect, a value that isn't said to be direct or indirect may be the lowest direct gap.", "Measured: band gap 3.68 eV (zinc blende, direct, bulk).", "Measured: band gap 3.68 eV (cubic, 298 K).", "Measured: band gap 3.6 eV (sphalerite).", "Measured: band gap 3.6 eV (sphalerite, at Γ).", "Measured: band gap 3.6 eV (β, 0 K).", "Measured: band gap 3.54 eV (sphalerite, 298 K)."], "structure": {"cell": {"a": 5.39}, "sites": [["Zn", "4a", 0, 0, 0], ["S", "4c", 0.25, 0.25, 0.25]], "relaxed_in": "r²SCAN", "starting_structure": "a measured one from the Crystallography Open Database"}, "ground_state": {"method": "r²SCAN", "program": "dft", "energy_above_hull_meV_per_atom": 0, "band_gap_eV": 2.7, "magnetic_order": "none"}, "notes_on_the_results": {"notes": ["On 125 k-points, with the screening and the empty bands cut off at 100 eV, G₀W₀'s gap is an unconverged 3.63 eV. Extrapolating the mesh, from 64 and 125 points, changes that by +0.05 eV. Extrapolating the basis, by runs with harder PAW files and cutoffs of up to 600 eV on a coarser mesh, changes it by +0.06 eV. The numerical error is about ±0.07 eV, mostly from the basis.", "Spin–orbit coupling changes r²SCAN's gap by under 0.02 eV."]}, "run_times": {"this_property": ["G₀W₀@r²SCAN quasiparticle energies with their ground state, 6 runs (2 atoms): from 4 s (2×2×2 k-mesh, 98 bands, 100 eV screening cutoff) to 3.6 min (2×2×2 k-mesh, 1,319 bands, 600 eV screening cutoff) on 4 vCPUs (Intel Xeon), summing to 6.3 min.", "r²SCAN single point with band energies, 2 runs (2 atoms, 6×6×6 k-mesh): 1 s (bands at 1 k-point) and 3 s (bands at 13 k-points) on 4 vCPUs.", "r²SCAN+SOC single point with band energies (2 atoms, 6×6×6 k-mesh, with a search for the band edges): 8 s on 4 vCPUs (Intel Xeon Platinum 8488C).", "Together these used 26 vCPU-minutes."]}}